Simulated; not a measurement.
{"formula": "Cd2OS", "space_group": "Cm", "property": "surface energy and band edges", "of": {"face": "(2 0 -1)", "terminations": ["S, with Cd at 0.27 Å beneath it as cut", "CdO, with Cd at 0.77 Å beneath it as cut"]}, "method": {"name": "r²SCAN on a slab", "program": "dft"}, "notes": ["The cut breaks 6.3 Cd–S (2.52 to 2.55 Å) and 3.2 Cd–O (2.20 Å) bonds per nm², for the two new faces together.", "The slab's two sides differ, so its energy and stress are their means, and any pair of numbers is in the order of the terminations.", "The slab is bare and stoichiometric. A learned potential (PET-OMat) chose its cut.", "The remaining notes are on the crystal's structure and ground state.", "The gap of an oxide of Zn, Cd, In or tetravalent Sn in r²SCAN is often half the real one."], "caution": "Some of these results are doubtful; see the notes after them.", "structure": {"cell": {"a": 12.881, "b": 3.899, "c": 6.564, "beta": 102.65}, "sites": [["Cd", "2a", 0, 0, 0], ["Cd", "2a", 0.2127, 0, 0.697], ["Cd", "2a", 0.4479, 0, 0.4121], ["Cd", "2a", 0.7349, 0, 0.1439], ["O", "2a", 0.1714, 0, 0.003], ["O", "2a", 0.9079, 0, 0.2484], ["S", "2a", 0.4148, 0, 0.7768], ["S", "2a", 0.6493, 0, 0.4601]], "relaxed_in": "r²SCAN", "starting_structure": "a calculated one from the Alexandria database", "slab": {"atoms": 32, "thickness_A": 20.3, "surface_cell": {"a": 3.9, "b": 8.36, "gamma": 76.5}}}, "values": {"mean_surface_energy_J_per_m2": null, "ionisation_energy_eV": null, "electron_affinity_eV": null}, "ground_state": {"method": "r²SCAN", "program": "dft", "energy_above_hull_meV_per_atom": 82, "magnetic_order": "none"}, "notes_on_the_results": {"notes": ["As cut, the slab seems to have an electric field inside, from a polar cut or from charge that passes between its sides, and it wasn't relaxed. Another termination of this face needn't have one. Such a field tilts a slab's levels, and makes its energy depend on its thickness. So its figures are unreliable, and none is given as a value.", "The remaining notes are on the crystal's structure and ground state.", "Another structure of this formula, one from Alexandria in space group I-42d, lies 10 meV per atom below the crystal."], "on_the_method": {"known_error": "None applies, since it gives no value."}}, "run_times": {"this_property": ["The learned potential PET-OMat, first guess at the structure, which DFT may not use (8 atoms): 9 s on 4 vCPUs (AMD EPYC).", "The learned potential PET-OMat, screening and relaxations of candidate slabs, 5 runs (at most 128 atoms): from 33 s (1 face) to 3.4 min (14 faces) on 16 vCPUs (AMD EPYC), summing to 7.4 min.", "r²SCAN relaxation in a fixed cell, 7 runs (cell with vacuum): from 52 s (48 atoms, 8 k-points, 5 steps) to 3.6 min (72 atoms, 20 k-points, 7 steps) on 16 vCPUs, summing to 11 min.", "r²SCAN single point, 30 runs: from 9 s (8 atoms, 288 k-points) to 7.7 min (80 atoms, 45 k-points, cell with vacuum) on 16 vCPUs, summing to 53 min.", "r²SCAN single point, 3 runs (8 atoms): from 26 s (270 k-points) to 47 s (250 k-points) on 4 vCPUs (Intel Xeon), summing to 1.8 min.", "r²SCAN single point with band energies, 3 runs (72 atoms, cell with vacuum): from 4.0 min (16 k-points, bands at 15 k-points) to 8.4 min (42 k-points, bands at 15 k-points) on 16 vCPUs (Intel Xeon), summing to 17 min.", "r²SCAN single point with band energies, 2 runs (8 atoms, bands at 1 k-point): 13 s (96 k-points) and 15 s (128 k-points) on 4 vCPUs (Intel Xeon).", "HSE06 single point, 4 runs: from 21 s (8 atoms, 96 k-points) to 7.2 min (48 atoms, 6 k-points, cell with vacuum) on 16 vCPUs, summing to 12 min.", "Together these used 27 vCPU-hours.", "These runs were for 8 cuts of its faces together."]}}